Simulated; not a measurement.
{"formula": "K4H3F", "space_group": "Pm-3m", "property": "effective masses", "method": {"name": "r²SCAN without spin–orbit coupling or phonons, as the bare bands' conductivity masses, averaged over each edge's carriers at 300 K", "program": "The DFT code and BoltzTraP2 26.3.1", "known_error": "In our tests against HSE06 with spin–orbit coupling, r²SCAN's mean masses were 8% off for the electrons of 12 semiconductors and 13% off for the holes of nine, which were mostly too light."}, "notes": ["The distance to the next band is the least at one k-point, among the states within 0.1 eV of the edge.", "The remaining notes are on the crystal's structure and ground state.", "The gap in r²SCAN is typically 20 to 30% too narrow, by our tests."], "values": {"electron_mass_mₑ": 0.54, "electron_density_of_states_mass_mₑ": 0.53, "effective_density_of_conduction_states_at_300_K_per_cm3": 9.6e+18, "conduction_bottom_at": "R", "distance_to_the_next_conduction_band_eV": 0.53, "hole_mass_mₑ": 1.9, "hole_density_of_states_mass_mₑ": 4.3, "effective_density_of_valence_states_at_300_K_per_cm3": 2.2e+20, "valence_top_at": "R", "distance_to_the_next_valence_band_eV": 0.0}, "structure": {"cell": {"a": 5.536}, "sites": [["K", "1a", 0, 0, 0], ["K", "3c", 0, 0.5, 0.5], ["H", "3d", 0.5, 0, 0], ["F", "1b", 0.5, 0.5, 0.5]], "relaxed_in": "r²SCAN", "starting_structure": "a calculated one from the Alexandria database"}, "ground_state": {"method": "r²SCAN", "program": "dft", "energy_above_hull_meV_per_atom": 9, "magnetic_order": "none"}, "notes_on_the_results": {"notes": ["Three bands meet at the valence top, to within 5 meV."]}, "run_times": {"this_property": ["r²SCAN single point with band energies, 5 runs (8 atoms, 54 k-points): from 6 s (bands at 28 k-points) to 13 s (bands at 118 k-points) on 4 vCPUs (Intel Xeon), summing to 43 s.", "r²SCAN single point with band energies, 2 runs (8 atoms, 54 k-points, bands at 320 k-points): 6 to 9 s each on 16 vCPUs (Intel Xeon).", "BoltzTraP2, band interpolation and Boltzmann transport (8 atoms, 4 bands, 228 irreducible k-points): 10 s on 4 vCPUs (Intel Xeon).", "Together these used 7.5 vCPU-minutes."]}}